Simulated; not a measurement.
{"material": "amorphous Ta₅₇Ga₃₁Hf₁₂ oxide", "family": "optical oxide films and glasses", "design": {"base": "Ta", "second": "Hf", "second_percent": 12, "third": "Ga", "third_percent": 31, "fourth": null, "fourth_percent": 0}, "nominal_atomic_percent": {"Ga": 9.9, "Hf": 3.83, "O": 68.05, "Ta": 18.21}, "method": "One cell of this glass, which learned potentials quenched from the melt and DFT then relaxed. One cell's values scatter about the glass's. Springs kept the hot anions from pairing. So fast a quench leaves more disorder than a real glass has, and the composition may really crystallise or unmix. VASP then calculated the cells in r²SCAN+rVV10 at one k-point, without spin. A cell counts as relaxed if no force is over 0.15 eV/Å. A learned potential proposes how the ions follow a strain or a field, and directions in which it slides are pinned. That can leave one cell's modulus a fifth too high. The moduli are Voigt's averages, an upper bound. Neighbours are counted within 1.32 times the cation's usual distance to its three nearest anions, and their means are over the cations. The mean bond length averages each kind of bond's median. The formation energy is from the elements' crystals and molecules, whose runs had their own cutoff and k-meshes, with no correction. The electrons' responses are plain r²SCAN's. The spectrum is of independent electrons on a finer mesh, with the empty bands raised by HSE06's shift. Tauc's line is fitted where α is 30,000 to 200,000 per cm, and no gap is given where it ends well below the cells' lowest transitions. The index is at 633 nm, from ε∞ in a finite field, with that spectrum's dispersion.", "check_against_measurements": {"summary": "Against measurements on dense films and bulk glasses of oxides and oxynitrides, this method's mean error, and its root-mean-square error in a change, were: density 1% low and 5% (45 cases); Young's modulus 18% low and 21% (29 cases); index 1% high and 3% (34 cases); dielectric constant κ 3% low and 37% (76 cases); Tauc gap 13% low and 23% (31 cases, and 1 with no value). Over amorphous materials of all sorts, they were 1% high and 2% for 50 bond lengths, and 1% high and 13% for 53 coordination numbers. No formation energy or thermal conductivity was compared.", "properties": {"density": {"bar": "met", "least_change_taken_as_resolved": "12%"}, "Young's modulus": {"bar": "missed, with an error in a change of 21% (23% among films), against a bar of 11% and 64% for predicting no change", "least_change_taken_as_resolved": "26%"}, "refractive index": {"bar": "missed, with an error in a change of 4.1% among films, against a bar of 3.5% and 19% for predicting no change", "least_change_taken_as_resolved": "7%"}, "dielectric constant κ": {"bar": "missed, with an error in a change of 37% (45% among films), against a bar of 15% and 90% for predicting no change", "least_change_taken_as_resolved": "57%"}, "Tauc gap": {"bar": "missed, with an error in a change of 23%, against a bar of 9% and 39% for predicting no change", "least_change_taken_as_resolved": "26%"}, "mean bond length": {"bar": "missed, with an error in a change of 2.7% among films, against a bar of 2% and 22% for predicting no change", "least_change_taken_as_resolved": "4%"}, "mean coordination number": {"bar": "missed, with an error in a change of 13% (15% among films), against a bar of 10% and 69% for predicting no change", "least_change_taken_as_resolved": "17%"}}}, "atoms_in_the_cell": {"Ga": 10, "Hf": 3, "O": 66, "Ta": 18}, "density_g_per_cm3": 7.075, "youngs_modulus_gpa": 91.648, "mean_coordination": 5.323, "mean_bond_length_angstrom": 1.951, "formation_energy_ev_per_atom": -2.795, "static_dielectric_constant": 14.102, "refractive_index": 2.02, "tauc_gap_ev": 4.945, "bulk_modulus_gpa": 67.974, "shear_modulus_gpa": 35.932, "electronic_dielectric_constant": 3.934, "hse06_gap_between_levels_at_gamma_ev": 4.661, "failures": [], "structure_from_the_learned_potential": {"cubic_cell_side_angstrom": 10.994, "positions_angstrom": {"Ga": [[4.501, 4.993, 5.459], [5.901, 10.479, 2.661], [9.521, 4.179, 9.102], [3.744, 6.452, 7.824], [10.224, 9.732, 8.85], [6.689, 2.27, 10.535], [0.92, 9.996, 0.264], [10.104, 6.331, 4.88], [10.742, 2.131, 3.792], [4.765, 3.523, 8.655]], "Hf": [[1.394, 4.161, 5.296], [10.757, 9.359, 3.361], [3.132, 9.062, 2.507]], "O": [[0.887, 6.145, 5.486], [6.838, 0.442, 3.856], [1.416, 0.435, 7.422], [7.54, 6.908, 2.594], [7.381, 4.081, 3.076], [9.961, 3.297, 10.689], [4.153, 4.703, 7.435], [0.035, 5.254, 8.795], [1.488, 1.961, 4.474], [7.658, 7.286, 0.17], [10.148, 7.088, 10.736], [7.682, 2.005, 6.012], [10.53, 0.278, 0.314], [2.644, 7.761, 3.867], [1.933, 7.178, 7.803], [9.388, 5.167, 1.607], [0.858, 9.246, 9.601], [8.647, 9.494, 4.448], [10.981, 4.004, 4.004], [5.839, 9.346, 6.071], [3.744, 10.375, 8.496], [10.167, 1.32, 5.702], [3.838, 7.919, 0.994], [10.17, 7.266, 3.225], [8.954, 4.966, 5.394], [8.296, 1.39, 1.32], [5.223, 8.782, 3.224], [4.124, 10.896, 2.531], [0.705, 1.87, 9.287], [1.157, 8.978, 1.724], [0.802, 3.308, 6.969], [6.16, 4.247, 5.657], [0.519, 8.823, 5.152], [10.626, 2.511, 1.93], [4.102, 0.756, 5.353], [5.055, 2.097, 0.329], [2.126, 0.397, 10.911], [1.927, 6.46, 10.551], [10.119, 7.914, 8.34], [4.97, 5.755, 3.738], [7.429, 3.667, 0.427], [3.524, 2.13, 8.728], [3.799, 6.729, 6.009], [6.816, 7.167, 5.347], [3.235, 3.891, 4.864], [9.682, 0.313, 8.195], [7.683, 0.823, 9.871], [5.967, 0.524, 7.631], [7.474, 8.19, 8.025], [8.098, 10.616, 6.538], [8.814, 9.444, 10.025], [10.121, 0.254, 3.487], [4.495, 6.986, 9.367], [8.801, 2.318, 3.77], [9.227, 2.709, 8.036], [3.864, 5.119, 1.502], [8.357, 5.571, 9.021], [1.974, 3.076, 0.415], [3.521, 2.432, 2.613], [9.291, 7.548, 6.007], [3.072, 9.334, 6.211], [9.361, 9.18, 1.654], [6.792, 10.129, 1.132], [1.89, 10.557, 3.487], [6.485, 2.819, 8.728], [4.246, 4.424, 10.221]], "Ta": [[10.942, 1.71, 7.365], [2.489, 0.68, 9.01], [9.133, 7.017, 1.504], [3.008, 1.068, 3.84], [8.643, 3.343, 1.79], [0.338, 2.109, 0.179], [7.706, 1.187, 7.88], [2.063, 7.856, 5.646], [0.606, 6.926, 9.198], [6.072, 7.149, 3.669], [3.72, 6.35, 10.974], [8.47, 10.636, 0.549], [7.729, 3.697, 4.921], [4.583, 10.474, 6.711], [7.813, 8.602, 6.178], [8.5, 0.441, 4.724], [8.433, 7.363, 9.471], [3.761, 3.315, 0.943]]}}, "structure_relaxed_by_dft": {"cubic_cell_side_angstrom": 10.919, "positions_angstrom": {"Ga": [[4.511, 4.808, 5.502], [5.956, 10.381, 2.701], [9.409, 4.13, 9.06], [3.681, 6.48, 7.724], [10.145, 9.615, 8.746], [6.51, 2.183, 10.434], [0.859, 9.94, 0.31], [10.086, 5.912, 4.718], [10.665, 2.088, 3.755], [4.791, 3.547, 8.594]], "Hf": [[1.547, 4.106, 5.11], [10.438, 9.105, 3.357], [3.108, 9.348, 2.605]], "O": [[1.003, 6.082, 5.331], [6.836, 0.464, 3.901], [1.386, 0.408, 7.493], [7.288, 6.863, 2.518], [7.385, 4.121, 3.229], [9.726, 3.17, 10.628], [4.084, 4.716, 7.406], [0.024, 5.154, 8.772], [1.549, 2.279, 4.017], [7.448, 7.191, 0.079], [9.96, 6.984, 10.614], [7.657, 1.845, 6.036], [10.386, 0.295, 0.266], [2.681, 7.826, 3.78], [1.858, 7.132, 7.713], [9.173, 5.058, 1.509], [0.775, 9.065, 9.635], [8.497, 9.344, 4.304], [10.795, 4.164, 4.026], [5.889, 9.294, 5.882], [3.749, 10.343, 8.511], [10.226, 1.343, 5.633], [3.657, 8.227, 0.919], [10.005, 7.049, 3.117], [8.928, 4.759, 5.706], [8.202, 1.282, 1.431], [5.115, 8.744, 3.219], [4.285, 0.188, 2.57], [0.763, 2.098, 9.223], [1.102, 9.207, 1.937], [0.921, 3.311, 6.761], [6.146, 4.101, 5.832], [0.504, 8.8, 5.085], [10.478, 2.529, 1.923], [4.25, 0.814, 5.481], [4.766, 2.05, 0.049], [2.006, 0.481, 10.867], [1.911, 6.506, 10.465], [10.0, 7.817, 8.187], [4.836, 5.499, 3.752], [7.105, 3.496, 0.618], [3.519, 2.191, 8.482], [3.727, 6.594, 5.866], [6.684, 6.987, 5.249], [3.416, 3.386, 5.02], [9.684, 0.35, 8.206], [7.661, 0.814, 9.881], [6.076, 0.257, 7.74], [7.329, 8.022, 7.855], [8.232, 10.387, 6.512], [8.677, 9.339, 9.866], [10.069, 0.17, 3.475], [4.436, 7.133, 9.223], [8.74, 2.266, 3.799], [9.217, 2.689, 7.93], [3.827, 5.341, 1.415], [8.209, 5.476, 8.912], [1.941, 3.125, 0.559], [3.948, 2.717, 2.572], [9.231, 7.315, 5.732], [3.14, 9.187, 6.259], [9.251, 9.011, 1.559], [6.712, 9.969, 1.114], [2.23, 10.812, 3.754], [6.491, 2.744, 8.624], [4.338, 4.536, 10.132]], "Ta": [[0.005, 1.79, 7.342], [2.546, 0.752, 8.98], [8.905, 6.905, 1.425], [3.319, 1.452, 3.908], [8.48, 3.256, 1.851], [0.321, 2.111, 0.189], [7.739, 1.056, 7.858], [2.042, 7.807, 5.53], [0.564, 6.862, 9.128], [5.826, 7.002, 3.629], [3.71, 6.616, 10.901], [8.363, 10.542, 0.508], [7.706, 3.599, 5.042], [4.627, 10.338, 6.692], [7.785, 8.391, 6.027], [8.506, 0.38, 4.725], [8.282, 7.283, 9.327], [3.765, 3.465, 0.852]]}}, "run_times": ["melt and quench on the learned potential PET-MAD-S 1.6, 2 runs (100 atoms): 7,880 to 9,189 s each on 4 vCPUs (AMD EPYC).", "r²SCAN+rVV10 relaxation in VASP, 6 runs (97 to 101 atoms): 719 to 5,386 s each on 16 vCPUs (AMD EPYC, Intel Xeon).", "r²SCAN response to a field in VASP, 4 runs (97 to 100 atoms): 1,917 to 2,925 s each on 16 vCPUs (AMD EPYC, Intel Xeon).", "r²SCAN+rVV10 force constants in VASP, 4 runs (97 to 100 atoms): 1,024 to 1,489 s each on 16 vCPUs (AMD EPYC, Intel Xeon).", "r²SCAN+rVV10 elastic constants in VASP, 6 runs (97 to 101 atoms): 1,831 to 3,089 s each on 16 vCPUs (AMD EPYC, Intel Xeon).", "HSE06 levels in VASP, 4 runs (97 to 100 atoms): 267 to 425 s each on 16 vCPUs (AMD EPYC, Intel Xeon).", "r²SCAN optical spectrum in VASP, 4 runs (97 to 100 atoms): 642 to 1,072 s each on 16 vCPUs (AMD EPYC, Intel Xeon).", "melt and quench on the learned potential PET-MAD-S 1.6 (with VASP's single points, to correct its pressure), 4 runs (97 to 101 atoms): 6,097 to 8,387 s each on 4 vCPUs (AMD EPYC, Intel Xeon).", "r²SCAN response to a field in VASP (again, by damped steps, as the Born charges had missed their sum rule) (97 atoms): 3,124 s on 16 vCPUs (AMD EPYC)."]}